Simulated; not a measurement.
{"formula": "PbSn3Te4", "space_group": "Pm-3m", "property": "band gap under pressure", "method": {"name": "r²SCAN+rVV10, from cells of slightly less and more volume with the shape and atoms relaxed, at 0 K", "program": "dft", "known_error": "In our tests of r²SCAN on nine mostly stiff crystals without moments, the gap's dE/d ln V was on average 1.0 eV from the measured one and its dE/dP 7 meV per GPa, though a soft crystal's error per GPa can be many times that."}, "notes": ["The remaining notes are on the crystal's structure and ground state.", "Without spin–orbit coupling, the gap in r²SCAN+rVV10 of a compound of Pb, Bi or Po can be far wider than the real one, as it is in PbTe and Bi₂Te₃."], "caution": "Some of these results are doubtful; see the notes after them.", "values": {"gap_slope_with_pressure_meV_per_GPa": -69.4, "gap_slope_with_log_volume_eV": 3.18, "least_direct_gap_slope_with_log_volume_eV": 3.18, "hydrostatic_bulk_modulus_GPa": 45.9}, "structure": {"cell": {"a": 6.375}, "sites": [["Pb", "1a", 0, 0, 0], ["Sn", "3c", 0, 0.5, 0.5], ["Te", "1b", 0.5, 0.5, 0.5], ["Te", "3d", 0.5, 0, 0]], "relaxed_in": "r²SCAN+rVV10", "starting_structure": "an ordered model of a disordered alloy, made by putting other elements into a structure from the Materials Project or the Crystallography Open Database and relaxing it with the learned potential PET-OMat"}, "ground_state": {"method": "r²SCAN+rVV10", "program": "dft", "energy_above_hull_meV_per_atom": 5, "band_gap_eV": 0.08, "band_gap_with_spin_orbit_eV": 0.0, "magnetic_order": "none"}, "notes_on_the_results": {"notes": ["With 1% less and more volume (steps of 0.01 in ln V), and the shape and atoms relaxed, the pressure changes by +0.47 and −0.45 GPa, which is a bulk modulus of 45.9 GPa.", "The r²SCAN+rVV10 gap changes by −31 meV when squeezed and by +32 meV when stretched, so dE/d ln V is 3.18 eV and dE/dP is −69.4 meV per GPa.", "The gap stays direct, so the least direct gap has nearly the same slope.", "Spin–orbit coupling closes the gap in r²SCAN+rVV10, so these values, which leave it out, may be far off."]}, "run_times": {"this_property": ["r²SCAN+rVV10 relaxation in a fixed cell, 3 runs (8 atoms, 128 k-points, 1 step): 8 s each on 4 vCPUs (AMD EPYC), summing to 24 s.", "r²SCAN+rVV10 single point with band energies, 3 runs (8 atoms): from 12 s (128 k-points, bands at 44 k-points) to 12 s (5×5×5 k-mesh, bands at 36 k-points) on 4 vCPUs (AMD EPYC), summing to 36 s.", "Together these used 4.0 vCPU-minutes."]}}